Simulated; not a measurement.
{"formula": "Ni3B", "space_group": "Cmcm", "property": "phonon spectrum", "method": {"name": "harmonic phonons by finite displacements in r²SCAN", "program": "The DFT code for the forces and phonopy 4.13 for the interpolation, with our own scripts for the force constants and sums", "known_error": "In our tests on crystals that r²SCAN makes metals without moments, the entropy at 298 K was typically 2% from the measured one and at worst 13% too low (13 crystals), the highest optical frequency at Γ, without any longitudinal shift, typically 4% and at worst 14% (14), and the zone's boundary wasn't tested."}, "notes": ["The force constants are from frozen waves at 12 distinct wavevectors, on a superlattice that is at least 10 Å across.", "The electrons are smeared by 0.15 eV, which weakens any anomaly that comes from the Fermi surface.", "The sums over the modes are given whether or not the crystal survives to each temperature, and leave out anharmonicity, thermal expansion and the electrons' part.", "The k-points can move a metal's low modes far: in our tests a denser mesh raised one by half in one metal, and made a large imaginary one real in another.", "An instability that the Fermi surface causes between the calculated wavevectors could be missed, as could a weak one to a uniform strain.", "The Debye temperature is that of a Debye spectrum with the same mean frequency, and can lie far from the usual one, which rests on the sound waves.", "The dispersion's lines are in the reciprocal axes of the conventional cell, and run from Γ up to the wave that doubles the primitive cell. A point with * is interpolated, which is least sure for the lowest branches, and can make a real mode imaginary.", "Wavevectors q are in the reciprocal axes of the conventional cell. After ≡ comes the shortest equivalent one."], "structure": {"cell": {"a": 2.733, "b": 8.073, "c": 6.629}, "sites": [["Ni", "4c", 0, 0.0755, 0.25], ["Ni", "8f", 0, 0.3613, 0.0644], ["B", "4c", 0, 0.7612, 0.25]], "relaxed_in": "r²SCAN", "starting_structure": "a calculated one from the Alexandria database"}, "values": {"has_imaginary_modes": false, "highest_frequency_cm-1": 668, "optical_frequencies_at_gamma_cm-1": [130, 151, 160, 165, 166, 200, 212, 225, 226, 227, 249, 270, 281, 308, 326, 462, 467, 467, 486, 595, 603], "frequencies_at_zone_boundary_cm-1": {"q = (0, 0, 1/2)": [75, 75, 96, 96, 141, 141, 193, 193, 195, 195, 216, 216, 221, 221, 283, 283, 321, 321, 462, 462, 482, 482, 598, 598], "q = (1, 0, 0) ≡ (0, 1, 0)": [96, 112, 125, 125, 163, 166, 166, 166, 177, 202, 211, 225, 227, 246, 258, 288, 291, 313, 467, 468, 472, 496, 595, 604], "q = (1/2, 1/2, 0)": [106, 124, 136, 137, 163, 189, 194, 199, 204, 210, 223, 223, 231, 249, 275, 281, 291, 298, 445, 446, 454, 459, 666, 666], "q = (1/2, 1/2, 1/2)": [126, 126, 133, 133, 167, 167, 191, 191, 207, 207, 218, 218, 259, 259, 274, 274, 288, 288, 445, 445, 456, 456, 665, 665], "q = (1, 0, 1/2) ≡ (0, 1, 1/2)": [133, 133, 137, 137, 140, 140, 172, 172, 179, 179, 222, 222, 231, 231, 271, 271, 309, 309, 465, 465, 487, 487, 599, 599]}, "dispersion_cm-1": {"(ζ, 0, 0)": {"ζ = 0": [0, 0, 0, 130, 151, 160, 165, 166, 200, 212, 225, 226, 227, 249, 270, 281, 308, 326, 462, 467, 467, 486, 595, 603], "ζ = 1/4*": [107, 119, 120, 125, 142, 155, 180, 184, 188, 198, 228, 238, 238, 239, 265, 285, 297, 312, 446, 455, 455, 474, 635, 637], "ζ = 1/2": [104, 128, 135, 136, 165, 187, 194, 195, 208, 211, 225, 225, 237, 238, 276, 284, 285, 302, 444, 447, 454, 459, 663, 668], "ζ = 3/4*": [88, 104, 113, 154, 157, 171, 175, 176, 194, 194, 198, 203, 256, 263, 276, 284, 285, 307, 456, 457, 458, 478, 637, 638], "ζ = 1": [96, 112, 125, 125, 163, 166, 166, 166, 177, 202, 211, 225, 227, 246, 258, 288, 291, 313, 467, 468, 472, 496, 595, 604]}, "(0, ζ, 0)": {"ζ = 0": [0, 0, 0, 130, 151, 160, 165, 166, 200, 212, 225, 226, 227, 249, 270, 281, 308, 326, 462, 467, 467, 486, 595, 603], "ζ = 1/4*": [31, 36, 64, 133, 149, 158, 162, 165, 195, 213, 222, 226, 227, 248, 267, 290, 305, 322, 462, 467, 468, 487, 595, 602], "ζ = 1/2": [60, 71, 123, 140, 142, 143, 164, 167, 187, 205, 213, 225, 226, 249, 271, 299, 302, 308, 462, 469, 469, 489, 595, 602], "ζ = 3/4*": [84, 99, 129, 132, 155, 163, 165, 170, 178, 198, 212, 213, 227, 255, 268, 291, 293, 310, 464, 469, 471, 494, 595, 603], "ζ = 1": [96, 112, 125, 125, 163, 166, 166, 166, 177, 202, 211, 225, 227, 246, 258, 288, 291, 313, 467, 468, 472, 496, 595, 604]}, "(0, 0, ζ)": {"ζ = 0": [0, 0, 0, 130, 151, 160, 165, 166, 200, 212, 225, 226, 227, 249, 270, 281, 308, 326, 462, 467, 467, 486, 595, 603], "ζ = 1/8*": [19, 26, 38, 124, 149, 155, 172, 174, 199, 212, 213, 225, 234, 243, 273, 280, 310, 326, 461, 466, 469, 486, 595, 602], "ζ = 1/4*": [37, 51, 75, 111, 133, 164, 182, 184, 194, 198, 215, 225, 231, 234, 278, 280, 314, 325, 460, 465, 473, 486, 596, 601], "ζ = 3/8*": [56, 75, 92, 111, 116, 167, 182, 189, 196, 196, 218, 218, 223, 226, 281, 282, 318, 323, 461, 463, 478, 485, 597, 600], "ζ = 1/2": [75, 75, 96, 96, 141, 141, 193, 193, 195, 195, 216, 216, 221, 221, 283, 283, 321, 321, 462, 462, 482, 482, 598, 598]}}, "density_of_states": {"bin_width_cm-1": 40, "percent_of_modes": [0, 2, 7, 12, 16, 16, 9, 12, 0, 0, 0, 15, 2, 0, 1, 4, 4]}, "mean_frequency_cm-1": 280, "mean_frequency_by_element_cm-1": {"Ni": 211, "B": 486}, "debye_temperature_of_the_mean_frequency_K": 537, "widest_gap_cm-1": 116, "branch_groups": [{"branches": 18, "range_cm-1": [0, 326], "kinetic_energy_percent": {"Ni": 97}}, {"branches": 4, "range_cm-1": [442, 496], "kinetic_energy_percent": {"B": 87, "Ni": 13}}, {"branches": 2, "range_cm-1": [595, 668], "kinetic_energy_percent": {"B": 95}}], "zero_point_energy_meV_per_atom": 52.1, "vibrational_free_energy_meV_per_atom": {"50 K": 52, "100 K": 50, "200 K": 39, "298 K": 19, "600 K": -81, "1000 K": -270}, "vibrational_entropy_J_per_K_mol_atoms": {"50 K": 1.2, "100 K": 5.6, "200 K": 15.5, "298 K": 23.3, "600 K": 39.1, "1000 K": 51.5}, "isochoric_heat_capacity_J_per_K_mol_atoms": {"50 K": 3.2, "100 K": 10.2, "200 K": 17.9, "298 K": 21.0, "600 K": 23.8, "1000 K": 24.5}, "isochoric_specific_heat_at_298_K_J_per_g_K": 0.45, "mean_on_site_force_constant_N_per_m": {"Ni": 179, "B": 162}, "rms_displacement_along_one_axis_at_298_K_Å": {"Ni": 0.071, "B": 0.087}, "rms_displacement_along_one_axis_at_0_K_Å": {"Ni": 0.04, "B": 0.062}, "rms_displacement_by_axis_at_298_K_Å": {"Ni": {"a": 0.078, "b": 0.069, "c": 0.066}, "B": {"a": 0.071, "b": 0.097, "c": 0.091}}}, "measured": ["Measured on Ni3B (Pnma): heat capacity 89.6 J/(mol K) (298 K).", "Measured on Ni3B (orthorhombic, Pnma): standard entropy 87.9 J/(mol K) (298 K).", "Measured on Ni3B (orthorhombic, Pnma): standard entropy 87.9 J/(mol K), or 22 J/(K·mol of atoms) (298 K)."], "ground_state": {"method": "r²SCAN", "program": "dft", "energy_above_hull_meV_per_atom": 32, "magnetic_order": "none"}, "notes_on_the_results": {"notes": ["The zone's boundary is listed only where a wave doubles the cell. The softest mode there has 94% of its kinetic energy on Ni, and moves the atoms mostly along b.", "The remaining notes are on the crystal's structure and ground state.", "The crystal lies 32 meV per atom above another structure of this formula, a measured one (COD 8102955) in space group Pnma."]}, "run_times": {"this_property": ["r²SCAN single point (8 atoms, 1,440 k-points): 34 s on 4 vCPUs (Intel Xeon).", "r²SCAN single point, 72 runs: from 21 s (8 atoms, 1,440 k-points) to 8.4 min (32 atoms, 360 k-points) on 16 vCPUs, summing to 3.3 h.", "phonopy, phonon spectrum and thermal properties from given force constants (8 atoms): 3 s on 4 vCPUs (AMD EPYC).", "phonopy, phonon density of states from given force constants (8 atoms): 3 s on 4 vCPUs (AMD EPYC).", "phonopy, phonon dispersion from given force constants (8 atoms): 2 s on 4 vCPUs (AMD EPYC).", "Together these used 54 vCPU-hours."]}}